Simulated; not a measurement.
{"formula": "Cu2ScInO4", "space_group": "P-3m1", "property": "self-trapping of a carrier as a small polaron", "of": {"carrier": "hole"}, "method": {"name": "r²SCAN supercell at one k-point, searched from several distortions in PBEsol, with the carrier's self-interaction avoided by taking its energy from an orbital of the distorted, neutral cell and its forces from a run with a twentieth of it", "program": "VASP 6.6.1, with our DFT code for the permittivities", "known_error": "In 34 cases in oxides and halides, of which only three were free holes, it agreed with measurement on whether a carrier traps itself."}, "notes": ["A starting distortion around a single atom was calculated for Cu and O, and for no other element.", "Only a few of the crystal's bonds and sites were distorted, so a trap elsewhere isn't ruled out.", "The remaining notes are on the crystal's structure and ground state.", "r²SCAN binds monovalent Cu in oxides too weakly against divalent Cu and the metal, by about 0.1 eV for each Cu atom in our test against measurement. So it makes Cu₂O unstable against CuO and Cu, though the real one is stable.", "r²SCAN puts Cu's and Ag's filled d levels too high, so such a compound's gap is typically 0.8 to 1.5 eV too narrow, and can close."], "structure": {"cell": {"a": 3.26, "c": 11.46}, "sites": [["Cu", "2d", "1/3", "2/3", 0.2455], ["Sc", "1a", 0, 0, 0], ["In", "1b", 0, 0, 0.5], ["O", "2d", "1/3", "2/3", 0.0871], ["O", "2d", "1/3", "2/3", 0.4056]], "relaxed_in": "r²SCAN", "starting_structure": "a calculated one from the Open Quantum Materials Database"}, "values": {"trapping_energy_eV": 0.0}, "ground_state": {"method": "r²SCAN", "program": "our DFT code", "energy_above_hull_meV_per_atom": 19, "magnetic_order": "none"}, "notes_on_the_results": {"notes": ["The supercell has 72 atoms, and its images lie 9.8 Å apart. In that cell, at one mean-value k-point, away from Γ, VASP relaxed six starting distortions with PBEsol, in which none bound the hole, and then the likeliest of them with r²SCAN. In r²SCAN, at that k-point, the undistorted cell's highest filled orbital is 90% on Cu and 9% on O, counting only what lies within spheres about the atoms.", "No self-trapped hole was found. From the likeliest starting structure it spread too far to count as localised in both functionals, even when the forces that it exerts on the atoms were artificially increased. So the trapping energy is given as 0. A large polaron, wider than the cell, isn't ruled out."]}, "run_times": {"this_property": ["Our DFT code, r²SCAN single point (8 atoms, 98 k-points): 5 s on 4 vCPUs (Intel Xeon).", "Our DFT code, r²SCAN DFPT Γ-point phonons, permittivity and Born charges with their ground state (8 atoms, 192 k-points, further k-points of its own for the field's response): 23 s on 16 vCPUs (AMD EPYC).", "pydefect, finite-size charge corrections: 2 s on 4 vCPUs (Intel Xeon)."]}}